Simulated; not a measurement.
{"formula": "Mg2HgZnS4", "space_group": "I-42m", "property": "phonon spectrum", "method": {"name": "harmonic phonons by finite displacements in r²SCAN", "program": "The DFT code for the forces and phonopy 4.13 for the interpolation, with our own scripts for the force constants and sums", "known_error": "In our tests of r²SCAN on insulators without moments, the highest optical frequency at Γ, without any longitudinal shift, was typically 1.3% from the measured one (91 crystals) and the entropy at 298 K 1.2% (62), with nine in ten within about 6 and 4%, but one soft polar mode was 30% too low."}, "notes": ["The force constants are from frozen waves at 4 distinct wavevectors, on a superlattice that is at least 11 Å across.", "The LO–TO splitting is from Born charges and ε∞ found by perturbation theory with r²SCAN.", "The optical frequencies at Γ are without the shift of the longitudinal modes.", "The sums over the modes are given whether or not the crystal survives to each temperature, and leave out anharmonicity and thermal expansion.", "An instability between the calculated wavevectors could be missed, as could a weak one to a uniform strain.", "The Debye temperature is that of a Debye spectrum with the same mean frequency, and can lie far from the usual one, which rests on the sound waves.", "The dispersion's lines are in the reciprocal axes of the conventional cell, and run from Γ up to the wave that doubles the primitive cell. A point with * is interpolated, which is least sure for the lowest branches, and can make a real mode imaginary. At ζ = 0 the longitudinal modes have their shift for that direction.", "Wavevectors q are in the reciprocal axes of the conventional cell.", "The values leave out spin–orbit coupling.", "The remaining notes are on the crystal's structure and ground state.", "The gap in r²SCAN is typically 20 to 30% too narrow, by our tests."], "values": {"has_imaginary_modes": false, "highest_frequency_cm-1": 399, "optical_frequencies_at_gamma_cm-1": [50, 64, 64, 120, 120, 145, 203, 218, 218, 258, 258, 273, 275, 295, 302, 333, 334, 334, 347, 349, 349], "highest_longitudinal_frequency_at_gamma_cm-1": 398, "frequencies_at_zone_boundary_cm-1": {"q = (1/2, 0, 1/2)": [36, 48, 50, 74, 92, 98, 136, 137, 167, 174, 196, 209, 239, 265, 278, 282, 301, 301, 329, 332, 344, 346, 370, 373], "q = (0, 0, 1)": [37, 37, 40, 88, 88, 101, 101, 116, 121, 183, 219, 219, 257, 262, 262, 293, 296, 310, 336, 339, 339, 348, 348, 399], "q = (1/2, 1/2, 0)": [38, 38, 38, 76, 81, 89, 93, 113, 180, 184, 208, 225, 235, 248, 280, 285, 303, 306, 334, 340, 344, 348, 352, 356]}, "dispersion_cm-1": {"(ζ, 0, 0)": {"ζ = 0": [0, 0, 0, 50, 64, 67, 120, 120, 145, 203, 218, 223, 258, 273, 275, 285, 295, 302, 333, 334, 335, 347, 349, 391], "ζ = 1/4*": [26, 36, 46, 60, 79, 87, 115, 123, 147, 193, 213, 217, 251, 269, 284, 284, 294, 302, 330, 332, 335, 347, 355, 387], "ζ = 1/2*": [34, 48, 49, 79, 92, 93, 129, 143, 162, 178, 200, 204, 244, 259, 280, 284, 300, 302, 328, 339, 344, 345, 363, 376], "ζ = 3/4*": [39, 43, 44, 85, 90, 94, 119, 124, 147, 186, 211, 213, 248, 253, 271, 286, 299, 305, 333, 340, 349, 351, 357, 380], "ζ = 1": [37, 37, 40, 88, 88, 101, 101, 116, 121, 183, 219, 219, 257, 262, 262, 293, 296, 310, 336, 339, 339, 348, 348, 399]}, "(ζ, ζ, 0)": {"ζ = 0": [0, 0, 0, 50, 64, 67, 120, 120, 145, 203, 218, 223, 258, 273, 275, 285, 295, 302, 333, 334, 335, 347, 349, 391], "ζ = 1/8*": [22, 26, 41, 56, 66, 82, 115, 123, 146, 199, 209, 224, 253, 270, 283, 284, 294, 303, 330, 331, 337, 348, 351, 389], "ζ = 1/4*": [35, 36, 52, 70, 74, 103, 105, 137, 142, 191, 196, 225, 249, 261, 282, 291, 292, 305, 329, 331, 342, 347, 353, 381], "ζ = 3/8*": [38, 38, 45, 74, 86, 95, 106, 110, 170, 184, 200, 225, 245, 248, 281, 287, 300, 306, 332, 336, 345, 346, 350, 368], "ζ = 1/2": [38, 38, 38, 76, 81, 89, 93, 113, 180, 184, 208, 225, 235, 248, 280, 285, 303, 306, 334, 340, 344, 348, 352, 356]}, "(0, 0, ζ)": {"ζ = 0": [0, 0, 0, 54, 64, 64, 120, 120, 145, 217, 218, 218, 258, 258, 273, 275, 297, 302, 334, 334, 347, 349, 349, 398], "ζ = 1/4*": [17, 17, 31, 57, 66, 66, 118, 118, 141, 213, 218, 218, 259, 259, 270, 277, 296, 305, 335, 335, 345, 348, 348, 398], "ζ = 1/2*": [29, 29, 41, 72, 72, 79, 113, 113, 133, 204, 219, 219, 261, 261, 265, 283, 295, 308, 337, 337, 342, 348, 348, 399], "ζ = 3/4*": [36, 36, 41, 82, 82, 105, 106, 106, 125, 191, 219, 219, 259, 262, 262, 290, 296, 310, 338, 338, 338, 348, 348, 399], "ζ = 1": [37, 37, 40, 88, 88, 101, 101, 116, 121, 183, 219, 219, 257, 262, 262, 293, 296, 310, 336, 339, 339, 348, 348, 399]}}, "density_of_states": {"bin_width_cm-1": 20, "percent_of_modes": [0, 6, 6, 4, 9, 4, 4, 2, 2, 6, 5, 2, 7, 5, 7, 5, 8, 12, 4, 1]}, "mean_frequency_cm-1": 214, "mean_frequency_by_element_cm-1": {"Mg": 260, "Hg": 58, "Zn": 145, "S": 247}, "debye_temperature_of_the_mean_frequency_K": 411, "widest_gap_cm-1": 18, "branch_groups": [{"branches": 12, "range_cm-1": [0, 228], "kinetic_energy_percent": {"S": 35, "Hg": 24, "Mg": 20, "Zn": 20}}, {"branches": 6, "range_cm-1": [235, 310], "kinetic_energy_percent": {"S": 84}}, {"branches": 6, "range_cm-1": [328, 399], "kinetic_energy_percent": {"Mg": 54, "S": 46}}], "zero_point_energy_meV_per_atom": 39.8, "vibrational_free_energy_meV_per_atom": {"50 K": 39, "100 K": 35, "200 K": 18, "298 K": -9, "600 K": -134, "1000 K": -358}, "vibrational_entropy_J_per_K_mol_atoms": {"50 K": 4.4, "100 K": 10.8, "200 K": 22.2, "298 K": 30.7, "600 K": 47.2, "1000 K": 59.7}, "isochoric_heat_capacity_J_per_K_mol_atoms": {"50 K": 6.3, "100 K": 12.7, "200 K": 19.9, "298 K": 22.4, "600 K": 24.3, "1000 K": 24.7}, "isochoric_specific_heat_at_298_K_J_per_g_K": 0.405, "mean_on_site_force_constant_N_per_m": {"Mg": 113, "Hg": 70, "Zn": 106, "S": 131}, "rms_displacement_along_one_axis_at_298_K_Å": {"Mg": 0.113, "Hg": 0.143, "Zn": 0.113, "S": 0.106}, "rms_displacement_along_one_axis_at_0_K_Å": {"Mg": 0.06, "Hg": 0.044, "Zn": 0.049, "S": 0.053}, "rms_displacement_by_axis_at_298_K_Å": {"Mg": {"c": 0.114, "perpendicular to c": 0.113}, "Hg": {"c": 0.157, "perpendicular to c": 0.135}, "Zn": {"c": 0.114, "perpendicular to c": 0.113}, "S": {"c": 0.105, "perpendicular to c": 0.106}}}, "structure": {"cell": {"a": 5.691, "c": 11.155}, "sites": [["Mg", "4d", 0, 0.5, 0.25], ["Hg", "2a", 0, 0, 0], ["Zn", "2b", 0, 0, 0.5], ["S", "8i", 0.2326, 0.2326, 0.374]], "relaxed_in": "r²SCAN", "starting_structure": "a calculated one from the Alexandria database"}, "ground_state": {"method": "r²SCAN", "program": "dft", "energy_above_hull_meV_per_atom": 29, "magnetic_order": "none"}, "notes_on_the_results": {"notes": ["The zone's boundary is listed only where a wave doubles the cell. The softest mode there has 90% of its kinetic energy on Hg, and moves the atoms mostly along c. Hg moves furthest."]}, "run_times": {"this_property": ["r²SCAN single point, 11 runs (8 atoms, 128 k-points): 11 to 24 s each on 4 vCPUs (AMD EPYC), summing to 3.2 min.", "r²SCAN single point, 24 runs (16 atoms, 64 k-points): 10 to 16 s each on 16 vCPUs (AMD EPYC), summing to 5.1 min.", "r²SCAN DFPT permittivity and Born charges with their ground state (8 atoms, 75 k-points, further k-points of its own for the field's response): 35 s on 4 vCPUs (AMD EPYC).", "phonopy, phonon spectrum and thermal properties from given force constants (8 atoms): 2 s on 4 vCPUs (AMD EPYC).", "phonopy, phonon density of states from given force constants (8 atoms): 2 s on 4 vCPUs (AMD EPYC).", "phonopy, phonon dispersion from given force constants (8 atoms): 2 s on 4 vCPUs (AMD EPYC).", "Together these used 98 vCPU-minutes."]}}